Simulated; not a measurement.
{"formula": "Ag2S", "space_group": "P2_12_12_1", "property": "orbital make-up of the electronic states", "method": {"name": "r²SCAN, with Löwdin's projections of the states", "program": "our DFT code", "known_error": "In our tests on 61 crystals, our DFT code and VASP agreed within 0.05 eV on a centre and 1 point on a share nine times in ten, but another choice of orbitals often changes a share by 10 to 60% of itself, and typically moves a centre by 0.1 eV, or by 0.3 for an early metal's d and 0.7 for a metal's p."}, "notes": ["Our DFT code projects the states on free atoms' orbitals, made orthogonal by Löwdin's method, and our own script averages over energy, so counts and shares are approximate.", "A shell's centre is the mean energy of the middle 80% of its filled states, over all its element's atoms, and its marks are the means around their 10% and 90% points. Its count includes its share of the bonds, so a formally empty shell has one too.", "Energies are from the Fermi level, and states are counted down to −12 eV, or −17 for S 3p. A shell may have gaps between its marks, so its centre is a mean and needn't be a level. Weight in a distant band can pull a mark far out, and the centre too.", "Densities of states are of both spins, and are converged to about 5%, except beside narrow peaks and in dips. Those at the Fermi level are averaged over about 0.1 eV, so beside a steep edge they take in its tail.", "The rest of the states lies in shells that aren't named, such as most elements' outer s, or in no orbital, as between the atoms. Most metals' empty p shells aren't projected on, so their neighbours' counts and shares take in part of that weight.", "The remaining notes are on the crystal's structure and ground state.", "A real form can lie above another if it is made at high pressure or temperature. DFT can also misrank two forms, as r²SCAN puts rutile above anatase, and hcp Co above bcc.", "r²SCAN puts Cu's and Ag's filled d levels too high, so such a compound's gap is typically 0.6 to 1.1 eV too narrow, and can close."], "values": {"filled_shells": {"Ag 4d": {"electrons_per_atom": 9.8, "centre_eV": -3.94, "lower_mark_eV": -5.3, "upper_mark_eV": -2.4}, "S 3p": {"electrons_per_atom": 4.9, "centre_eV": -3.27, "lower_mark_eV": -5.8, "upper_mark_eV": -0.7}}, "states_at_the_fermi_level_per_eV_per_atom": 0.017, "mean_states_per_eV_per_atom_in_ranges_from_the_fermi_level": {"−1.5 to 0 eV": 0.57, "−0.3 to 0 eV": 0.081, "0 to 0.3 eV": 0.009, "0 to 1.5 eV": 0.034}, "shares_at_the_fermi_level_percent": {"S 3p": 64, "Ag 4d": 29, "the rest": 7}, "states_at_the_fermi_level_per_eV_per_atom_of_its_element": {"Ag 4d": 0.007, "S 3p": 0.032}}, "structure": {"cell": {"a": 4.327, "b": 6.922, "c": 7.329}, "sites": [["Ag", "4a", 0.0104, 0.2264, 0.3576], ["Ag", "4a", 0.1538, 0.6115, 0.5451], ["S", "4a", 0.122, 0.9961, 0.6562]], "relaxed_in": "r²SCAN", "starting_structure": "a calculated one from the Materials Project"}, "ground_state": {"method": "r²SCAN", "program": "our DFT code", "energy_above_hull_meV_per_atom": 21, "magnetic_order": "none"}, "notes_on_the_results": {"notes": ["Within 1.5 eV of the Fermi level the density of states, per eV and atom and averaged over about 0.1 eV, is highest (0.89) at −0.70 eV. It stays above half of that from −2.18 to −0.43 eV. Within 1.5 eV of the Fermi level it is lowest (0.008) at +0.10 eV.", "The remaining notes are on the crystal's structure and ground state.", "The crystal lies 21 meV per atom above another structure of this formula, one from the Materials Project in space group Cmcm."]}, "run_times": {"this_property": ["Our DFT code, r²SCAN single point with density of states (12 atoms, 200 k-points, 1,350-point k-mesh for the density of states): 44 s on 16 vCPUs (AMD EPYC)."]}}